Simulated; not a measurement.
{"material": "amorphous Ga₇₃Si₂₇ oxide", "family": "amorphous oxide semiconductors", "design": {"base": "Ga", "second": "Si", "second_percent": 27, "third": null, "third_percent": 0, "fourth": null, "fourth_percent": 0}, "nominal_atomic_percent": {"Ga": 27.7, "O": 62.05, "Si": 10.25}, "method": "One cell of this glass, which learned potentials quenched from the melt and DFT then relaxed. One cell's values scatter about the glass's. Springs kept the hot anions from pairing. So fast a quench leaves more disorder than a real glass has, and the composition may really crystallise or unmix. VASP then calculated the cells in r²SCAN+rVV10 at one k-point, without spin. A cell counts as relaxed if no force is over 0.15 eV/Å. A learned potential proposes how the ions follow a strain or a field, and directions in which it slides are pinned. That can leave one cell's modulus a fifth too high. The moduli are Voigt's averages, an upper bound. Neighbours are counted within 1.32 times the cation's usual distance to its three nearest anions, and their means are over the cations. The mean bond length averages each kind of bond's median. The formation energy is from the elements' crystals and molecules, whose runs had their own cutoff and k-meshes, with no correction. The electrons' responses are plain r²SCAN's. The spectrum is of independent electrons on a finer mesh, with the empty bands raised by HSE06's shift. Tauc's line is fitted where α is 30,000 to 200,000 per cm, and no gap is given where it ends well below the cells' lowest transitions. The index is at 633 nm, from ε∞ in a finite field, with that spectrum's dispersion.", "check_against_measurements": {"summary": "Against measurements on dense films and bulk glasses of oxides and oxynitrides, this method's mean error, and its root-mean-square error in a change, were: density 1% low and 5% (45 cases); Young's modulus 18% low and 21% (29 cases); index 1% high and 3% (34 cases); dielectric constant κ 3% low and 37% (76 cases); Tauc gap 13% low and 23% (31 cases, and 1 with no value). Over amorphous materials of all sorts, they were 1% high and 2% for 50 bond lengths, and 1% high and 13% for 53 coordination numbers. No formation energy or thermal conductivity was compared.", "properties": {"density": {"bar": "met", "least_change_taken_as_resolved": "12%"}, "Young's modulus": {"bar": "missed, with an error in a change of 21% (23% among films), against a bar of 11% and 64% for predicting no change", "least_change_taken_as_resolved": "26%"}, "refractive index": {"bar": "missed, with an error in a change of 4.1% among films, against a bar of 3.5% and 19% for predicting no change", "least_change_taken_as_resolved": "7%"}, "dielectric constant κ": {"bar": "missed, with an error in a change of 37% (45% among films), against a bar of 15% and 90% for predicting no change", "least_change_taken_as_resolved": "57%"}, "mean bond length": {"bar": "missed, with an error in a change of 2.7% among films, against a bar of 2% and 22% for predicting no change", "least_change_taken_as_resolved": "4%"}, "mean coordination number": {"bar": "missed, with an error in a change of 13% (15% among films), against a bar of 10% and 69% for predicting no change", "least_change_taken_as_resolved": "17%"}}}, "atoms_in_the_cell": {"Ga": 28, "O": 62, "Si": 10}, "density_g_per_cm3": 4.135, "youngs_modulus_gpa": 92.544, "mean_coordination": 4.316, "mean_bond_length_angstrom": 1.822, "formation_energy_ev_per_atom": -2.249, "static_dielectric_constant": 7.643, "refractive_index": 1.728, "bulk_modulus_gpa": 73.532, "shear_modulus_gpa": 35.863, "electronic_dielectric_constant": 2.922, "hse06_gap_between_levels_at_gamma_ev": 4.028, "failures": [], "structure_from_the_learned_potential": {"cubic_cell_side_angstrom": 10.951, "positions_angstrom": {"Ga": [[5.443, 5.418, 8.281], [10.691, 5.798, 6.89], [2.351, 4.954, 3.98], [8.509, 2.829, 0.818], [10.248, 9.448, 2.273], [3.823, 5.518, 10.574], [7.944, 8.302, 0.327], [2.112, 7.067, 1.501], [10.711, 10.116, 7.96], [3.988, 8.427, 8.952], [5.021, 5.856, 2.751], [2.033, 10.196, 2.987], [7.412, 10.292, 3.045], [2.493, 9.795, 6.571], [1.323, 4.143, 1.019], [2.809, 6.489, 6.762], [9.114, 2.512, 3.887], [9.599, 5.481, 10.338], [5.537, 10.174, 6.616], [6.714, 1.564, 5.037], [3.397, 1.543, 5.311], [0.984, 7.842, 4.489], [0.978, 4.44, 9.015], [4.668, 3.841, 5.892], [9.364, 8.57, 5.388], [0.22, 0.265, 5.006], [2.276, 1.62, 7.939], [3.146, 10.912, 10.496]], "O": [[1.498, 5.458, 2.377], [1.673, 9.597, 4.937], [1.186, 7.071, 10.887], [2.948, 0.852, 3.583], [10.901, 8.633, 8.99], [1.933, 8.363, 2.754], [10.485, 2.038, 5.008], [7.998, 0.955, 3.776], [0.23, 10.837, 3.141], [1.495, 5.715, 7.709], [7.003, 1.861, 1.087], [5.259, 0.204, 10.783], [10.808, 7.369, 5.952], [5.323, 9.824, 8.501], [3.175, 9.148, 10.352], [2.397, 4.415, 10.373], [9.612, 0.462, 8.386], [4.197, 4.833, 4.038], [7.368, 9.537, 10.146], [8.423, 8.034, 6.844], [0.063, 9.359, 0.648], [10.765, 4.348, 5.791], [3.799, 6.317, 1.279], [10.896, 4.262, 10.821], [0.965, 2.978, 7.68], [1.91, 2.757, 1.991], [2.238, 6.554, 4.962], [2.795, 1.47, 9.661], [10.202, 10.094, 6.087], [2.539, 0.159, 1.329], [5.809, 10.8, 2.394], [6.25, 3.981, 7.091], [6.144, 4.818, 1.787], [5.566, 7.506, 3.255], [8.52, 2.813, 7.828], [8.499, 5.289, 6.73], [5.082, 2.358, 4.76], [9.166, 2.114, 10.283], [6.78, 6.936, 0.339], [4.125, 6.621, 9.147], [3.887, 10.896, 6.201], [7.07, 0.947, 9.029], [10.256, 8.261, 3.692], [8.459, 9.451, 1.762], [1.568, 10.668, 7.897], [3.648, 2.531, 6.917], [5.55, 4.796, 10.158], [6.833, 6.573, 5.359], [4.422, 1.975, 1.569], [4.254, 5.387, 6.828], [9.418, 3.243, 2.312], [1.529, 1.324, 5.927], [7.852, 3.108, 5.241], [5.311, 8.648, 5.688], [6.738, 6.64, 8.154], [2.045, 3.45, 4.947], [9.536, 7.308, 10.847], [6.864, 0.329, 6.29], [10.234, 5.332, 8.657], [7.572, 8.94, 4.33], [3.082, 8.241, 7.325], [8.089, 4.625, 0.025]], "Si": [[5.7, 1.011, 1.265], [0.041, 8.173, 10.512], [0.722, 2.994, 5.894], [6.332, 10.599, 9.61], [8.603, 1.557, 8.899], [6.265, 7.922, 4.633], [7.591, 6.683, 6.806], [2.957, 1.579, 2.088], [6.649, 5.342, 0.366], [7.846, 3.776, 6.753]]}}, "structure_relaxed_by_dft": {"cubic_cell_side_angstrom": 10.9, "positions_angstrom": {"Ga": [[5.429, 5.376, 8.254], [10.636, 5.778, 6.847], [2.318, 4.915, 3.951], [8.521, 2.812, 0.788], [10.219, 9.432, 2.207], [3.788, 5.426, 10.529], [7.879, 8.26, 0.322], [2.107, 7.041, 1.459], [10.633, 10.028, 7.888], [3.945, 8.368, 8.944], [5.005, 5.811, 2.744], [2.057, 10.155, 2.983], [7.385, 10.255, 3.028], [2.477, 9.773, 6.556], [1.256, 4.121, 1.036], [2.803, 6.465, 6.724], [9.103, 2.541, 3.859], [9.539, 5.463, 10.291], [5.517, 10.145, 6.611], [6.72, 1.552, 5.004], [3.391, 1.582, 5.296], [0.98, 7.809, 4.439], [0.947, 4.398, 8.969], [4.676, 3.857, 5.844], [9.296, 8.526, 5.325], [0.228, 0.26, 4.959], [2.283, 1.612, 7.9], [3.133, 10.849, 10.46]], "O": [[1.444, 5.458, 2.367], [1.683, 9.565, 4.899], [1.159, 6.985, 10.8], [2.964, 0.863, 3.583], [10.836, 8.52, 8.886], [1.935, 8.328, 2.717], [10.437, 2.022, 5.0], [8.028, 0.951, 3.753], [0.243, 10.816, 3.088], [1.5, 5.658, 7.661], [7.01, 1.844, 1.104], [5.228, 0.198, 10.781], [10.746, 7.345, 5.904], [5.271, 9.783, 8.494], [3.134, 9.068, 10.368], [2.347, 4.342, 10.335], [9.46, 0.364, 8.307], [4.176, 4.789, 4.029], [7.345, 9.523, 10.091], [8.375, 8.039, 6.829], [0.1, 9.329, 0.581], [10.709, 4.33, 5.733], [3.787, 6.252, 1.279], [10.783, 4.19, 10.777], [0.927, 2.942, 7.647], [1.902, 2.78, 2.04], [2.229, 6.521, 4.927], [2.845, 1.47, 9.612], [10.149, 10.041, 6.022], [2.53, 0.191, 1.331], [5.754, 10.79, 2.449], [6.247, 3.961, 7.07], [6.145, 4.755, 1.808], [5.545, 7.472, 3.233], [8.517, 2.793, 7.776], [8.48, 5.293, 6.7], [5.092, 2.35, 4.735], [9.157, 2.034, 10.22], [6.724, 6.878, 0.331], [4.092, 6.558, 9.12], [3.871, 0.001, 6.24], [6.976, 0.996, 8.988], [10.207, 8.236, 3.625], [8.413, 9.413, 1.735], [1.535, 10.617, 7.903], [3.637, 2.594, 6.899], [5.515, 4.711, 10.12], [6.777, 6.555, 5.372], [4.413, 2.021, 1.572], [4.285, 5.419, 6.766], [9.441, 3.262, 2.278], [1.532, 1.303, 5.918], [7.831, 3.133, 5.193], [5.244, 8.637, 5.649], [6.731, 6.612, 8.174], [2.03, 3.406, 4.915], [9.479, 7.283, 10.803], [6.883, 0.309, 6.259], [10.173, 5.321, 8.613], [7.537, 8.895, 4.319], [3.049, 8.212, 7.311], [8.04, 4.571, 0.002]], "Si": [[5.68, 1.034, 1.292], [0.04, 8.116, 10.422], [0.712, 2.968, 5.876], [6.283, 10.575, 9.584], [8.541, 1.525, 8.835], [6.218, 7.894, 4.621], [7.559, 6.678, 6.81], [2.954, 1.603, 2.099], [6.606, 5.279, 0.37], [7.841, 3.774, 6.717]]}}, "run_times": ["melt and quench on the learned potential PET-MAD-S 1.6 (with VASP's single points, to correct its pressure), 6 runs (100 to 103 atoms): 1,513 to 4,784 s each on 16 vCPUs (AMD EPYC, Intel Xeon).", "r²SCAN+rVV10 relaxation in VASP, 6 runs (100 to 103 atoms): 600 to 2,031 s each on 16 vCPUs (AMD EPYC, Intel Xeon).", "r²SCAN response to a field in VASP, 4 runs (100 to 103 atoms): 1,131 to 2,425 s each on 16 vCPUs (AMD EPYC, Intel Xeon).", "r²SCAN+rVV10 force constants in VASP, 4 runs (100 to 103 atoms): 1,559 to 1,926 s each on 16 vCPUs (AMD EPYC).", "r²SCAN+rVV10 elastic constants in VASP, 6 runs (100 to 103 atoms): 1,923 to 2,695 s each on 16 vCPUs (AMD EPYC, Intel Xeon).", "HSE06 levels in VASP, 4 runs (100 to 103 atoms): 156 to 285 s each on 16 vCPUs (AMD EPYC, Intel Xeon).", "r²SCAN optical spectrum in VASP, 4 runs (100 to 103 atoms): 1,506 to 1,807 s each on 16 vCPUs (AMD EPYC).", "r²SCAN response to a field in VASP (again, by damped steps, as the Born charges had missed their sum rule) (100 atoms): 1,907 s on 16 vCPUs (Intel Xeon)."]}